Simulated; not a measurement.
{"formula": "Ca3CrN4", "space_group": "Pbca", "property": "refractive index and optical absorption", "method": {"name": "r²SCAN by independent particles, moved to HSE06's gap, without excitons, local fields, phonons or spin–orbit coupling", "program": "dft", "known_error": "In our tests on 54 crystals with direct gaps over 1.2 eV, it missed the refractive index measured below the gap by 3% on average, while Abbe numbers were about a quarter too high, and absorption near the edge was often only half the measured."}, "notes": ["The onsets share the error of HSE06's gap. In our tests on eight compounds of Cr, Fe, Co or Ni without moments, HSE06's gap was always wider than the measured one, by 0.5 to 2.3 eV, about as much as it lay above plain r²SCAN's.", "The remaining notes are on the crystal's structure and ground state.", "The gap in r²SCAN is typically 20 to 30% too narrow, by our tests."], "values": {"refractive_index_at_long_wavelengths": 2.45, "electronic_permittivity": 5.99, "refractive_index_at_589_nm": 2.67, "refractive_index_at_589_nm_by_polarisation": {"along a": 2.63, "along b": 2.67, "along c": 2.71}, "birefringence_at_long_wavelengths": 0.065, "birefringence_at_589_nm": 0.08, "abbe_number": null, "onset_of_direct_absorption_at_1_per_μm_eV": 2.79, "onset_above_band_gap_eV": 0.14, "onset_of_direct_absorption_at_10_per_μm_eV": 2.9, "direct_absorption_at_589_nm_per_μm": 0, "efficiency_of_an_ideal_solar_cell_0.5_μm_thick_by_direct_absorption_percent": 7.8}, "structure": {"cell": {"a": 8.981, "b": 10.711, "c": 9.741}, "sites": [["Ca", "8c", 0.0259, 0.1042, 0.1275], ["Ca", "8c", 0.132, 0.6424, 0.0255], ["Ca", "8c", 0.1962, 0.1146, 0.7105], ["Cr", "8c", 0.1915, 0.1119, 0.3991], ["N", "8c", 0.0592, 0.0054, 0.3415], ["N", "8c", 0.1117, 0.2246, 0.5004], ["N", "8c", 0.1859, 0.5305, 0.5042], ["N", "8c", 0.2137, 0.6775, 0.2628]], "relaxed_in": "r²SCAN", "starting_structure": "a guess, made by putting other elements into another crystal's structure, and relaxing or resizing it with learned potentials"}, "ground_state": {"method": "r²SCAN", "program": "dft", "energy_above_hull_meV_per_atom": 0, "magnetic_order": "none"}, "notes_on_the_results": {"notes": ["Every transition is moved up by 0.75 eV, which makes the least direct gap 2.65 eV, as in HSE06. That is also its band gap.", "The transition across r²SCAN's least direct gap, at Γ, is weak: its Kane energy 2|p|²/m is 0.08 eV, as a mean over polarisations (0.00 along a, 0.23 along b and 0.00 along c). That is summed over the 2 transitions within about 0.03 eV of the lowest. The first transition at that point whose mean Kane energy is 1 eV or more lies 0.49 eV higher.", "Some polarisation reaches 1 per μm at 2.68 eV, and at 2.80 eV all of them do, a spread of 0.12 eV. By axis, it is first reached at 2.79 eV along a, 2.68 eV along b and 2.80 eV along c.", "Up to 10 eV, the mean ε₂, smoothed by 0.1 eV, has peaks of 6.5 at 3.5 eV, 6.2 at 5.1 eV and 8.9 at 6.6 eV.", "The mean index rises by 0.2555 from 656 to 486 nm, for an Abbe number of 6.5, which doesn't count, since the crystal absorbs at or near those wavelengths.", "Sunlight (AM1.5G) offers 4.5 mA/cm² above the band gap of 2.65 eV, of which a film 500 nm thick on a mirror, with no reflection at its front, absorbs 3.6. With only the radiative loss of a perfect absorber with that gap, a film's efficiency would be 7.8%."]}, "run_times": {"this_property": ["HSE06 single point with band energies (64 atoms, 8 k-points, bands at 4 k-points): 2.1 min on 32 vCPUs (Intel Xeon).", "r²SCAN single point with independent-particle optics (64 atoms, 24 k-points, 612 bands, k·p interpolation between the k-points): 3.5 min on 16 vCPUs (Intel Xeon).", "r²SCAN single point with independent-particle optics (64 atoms, 24 k-points, 1 k-point for the optics, 251 empty bands): 88 s on 16 vCPUs (Intel Xeon).", "Together these used 2.4 vCPU-hours."]}}